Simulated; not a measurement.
{"formula": "ScTi3Co4", "space_group": "P4/mmm", "property": "Bader charges", "method": {"name": "r²SCAN, with Bader's analysis of the density", "program": "our DFT code", "known_error": "In our tests on over 100 crystals, our DFT code's and VASP's mean charges of an element differed by 0.01 e in the median, and by about 0.3 e at most, in perchlorates, where our DFT code's match a calculation with all the electrons."}, "notes": ["Sites are numbered by element in the order of the structure's list, and are given only where an element's atoms differ by 0.05 e or more.", "A Bader charge is not an oxidation state: in a salt it's usually smaller, and in an alloy it also counts how the atoms share the space.", "Our own script averages the atoms' charges, and gives any maximum of the density on a bond between two like atoms of a non-metal or metalloid to those atoms.", "Electrons between the atoms, as in an electride, count as an atom's unless the density has a maximum there.", "The remaining notes are on the crystal's structure and ground state.", "r²SCAN puts the magnetic metals Cr, Fe and Co too low in energy beside many of their compounds, so one that has been made can seem unstable, most of all where that element is among its competing phases.", "r²SCAN can give a metal moments that are too large, or that the real one lacks, and can choose the wrong order."], "values": {"mean_charges_e": {"Sc": 1.46, "Ti": 1.3, "Co": -1.34}, "charges_of_unlike_sites_e": {"Ti1": 1.31, "Ti2": 1.26, "Ti3": 1.34}, "mean_basin_volumes_Å3": {"Sc": 9.9, "Ti": 10.2, "Co": 17.6}}, "structure": {"cell": {"a": 4.278, "c": 6.058}, "sites": [["Sc", "1a", 0, 0, 0], ["Ti", "1b", 0, 0, 0.5], ["Ti", "1c", 0.5, 0.5, 0], ["Ti", "1d", 0.5, 0.5, 0.5], ["Co", "4i", 0, 0.5, 0.261]], "relaxed_in": "r²SCAN", "starting_structure": "a calculated one from the Alexandria database"}, "ground_state": {"method": "r²SCAN", "program": "our DFT code", "energy_above_hull_meV_per_atom": 18, "magnetic_order": "ferromagnetic"}, "run_times": {"this_property": ["Our DFT code, r²SCAN single point with Bader charges (8 atoms, 768 k-points, spin-polarised): 61 s on 4 vCPUs (AMD EPYC)."]}}